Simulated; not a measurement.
{"formula": "W2C", "space_group": "Pbcn", "property": "relaxed structure and formation energy", "method": {"name": "r²SCAN", "program": "our DFT code", "known_error": "On alloys and other crystals with few anions or none in our tests, it missed measured formation enthalpies by 0.05 eV per atom and volumes by 1.5% on average."}, "notes": ["A learned potential took the relaxation's first steps, and DFT finished it. No distortion of lower symmetry was looked for, except any that an order of spins or orbitals brings, so the crystal may be unstable against one.", "The values with spin–orbit coupling rest on a further run, with no atom moved. All the others leave it out. In our tests on six compounds, our DFT code and VASP differed by 0.01 eV per atom on average in the coupling's effect on the formation energy.", "The hull is built from a list of measured and predicted phases of these elements, in the same method. Most of those were relaxed by a learned potential and then loosely by DFT, which in a few left the potential's cell as it was.", "In our tests the cohesive energies of 22 transition metals missed by 0.4 eV per atom on average, and a compound carries its elements' errors in proportion.", "The states at the Fermi level are averaged over about 0.1 eV.", "The formation energy is relative to bcc W and graphite."], "values": {"formation_energy_eV_per_atom": -0.008, "energy_above_hull_meV_per_atom": 110, "cohesive_energy_eV_per_atom": 7.86, "band_gap_eV": 0.0, "states_at_fermi_level_per_eV_per_atom": 0.45, "unenhanced_sommerfeld_coefficient_mJ_per_K2_per_mol_of_atoms": 1.07, "density_g_per_cm3": 16.89, "volume_Å3_per_atom": 12.44, "magnetic_order": "none", "formation_energy_with_spin_orbit_eV_per_atom": 0.016, "band_gap_with_spin_orbit_eV": 0.0, "states_at_fermi_level_with_spin_orbit_per_eV_per_atom": 0.44, "dimensions_of_bonding": 3, "is_polar": false, "nearest_neighbours_Å": {"W–C": 2.1}, "neighbours": {"W": "3 C (1 at 2.10, 1 at 2.11 and 1 at 2.12 Å) and 12 W at 2.88 to 3.04 Å", "C": "6 W (2 at 2.10, 2 at 2.11 and 2 at 2.12 Å) [CW₆ octahedron]"}, "lowest_mixture_of_other_formulas": [{"formula": "WC", "space_group": "P-6m2", "share_of_atoms": 0.667, "formation_energy_eV_per_atom": -0.177, "structure_is_from": "the Materials Project"}, {"formula": "W", "share_of_atoms": 0.333}], "energy_above_that_mixture_meV_per_atom": 110}, "measured": ["Measured: band gap 0 eV (orthorhombic, metallic, no gap).", "Measured on W2C (hexagonal): cohesive energy 8.44 eV per atom (atomization energy from thermochemical data at 298 K).", "Measured on W2C (hexagonal close-packed, P63/mmc): density 17.2 g/cm³ (given as specific gravity).", "Measured on W2C (hexagonal): density 17.34 g/cm³ (theoretical).", "Measured on W2C (β): density 17.34 g/cm³ (X-ray density).", "Measured on W2C (hexagonal): formation enthalpy -26.4 kJ/mol (298 K).", "Measured on W2C (phase not stated): formation enthalpy -26 kJ/mol, or -0.0898 eV/atom (298 K)."], "structure": {"cell": {"a": 4.717, "b": 6.081, "c": 5.205}, "sites": [["W", "8d", 0.2443, 0.1236, 0.081], ["C", "4c", 0, 0.379, 0.25]], "relaxed_in": "r²SCAN", "before_relaxation": {"source": "a calculated one from the Materials Project", "space_group": "Pbcn", "cell": {"a": 4.756, "b": 6.111, "c": 5.237}, "sites": [["W", "8d", 0.2448, 0.1236, 0.0812], ["C", "4c", 0, 0.3782, 0.25]]}}, "notes_on_the_results": {"notes": ["Another structure of this formula, one from the Materials Project in space group Pnnm, lies 6 meV per atom above the crystal.", "The relaxed crystal is itself among the listed phases, one from the Materials Project, and the Materials Project or the COD lists a sample in its space group.", "No lower state came from starting with parallel spins."]}, "run_times": {"relaxation_and_ground_state": ["Our DFT code, r²SCAN single point, 5 runs (12 atoms): from 11 s (240 k-points, light settings) to 1.9 min (240 k-points, spin-polarised, light settings) on 4 vCPUs, summing to 3.5 min.", "Our DFT code, r²SCAN relaxation (12 atoms, 252 k-points, 7 steps): 21 s on 16 vCPUs (AMD EPYC).", "Our DFT code, r²SCAN single point with band energies (12 atoms, 300 k-points, bands at 266 k-points): 14 s on 16 vCPUs (AMD EPYC).", "Our DFT code, r²SCAN single point with density of states (12 atoms, 128 k-points, 1,024-point k-mesh for the density of states): 5 s on 16 vCPUs (AMD EPYC).", "Our DFT code, r²SCAN+SOC single point with density of states (12 atoms, 128 k-points, 1,024-point k-mesh for the density of states): 1.9 min on 16 vCPUs (Intel Xeon).", "Together these used 55 vCPU-minutes."]}}